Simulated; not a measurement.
{"formula": "Ca2PdPtZn", "space_group": "Imm2", "property": "Bader charges", "method": {"name": "r²SCAN, with Bader's analysis of the density", "program": "our DFT code", "known_error": "In our tests on over 100 crystals, our DFT code's and VASP's mean charges of an element differed by 0.01 e in the median, and by about 0.3 e at most, in perchlorates, where our DFT code's match a calculation with all the electrons."}, "notes": ["A Bader charge is not an oxidation state: in a salt it's usually smaller, and in an alloy it also counts how the atoms share the space.", "Our own script averages the atoms' charges, and gives any maximum of the density on a bond between two like atoms of a non-metal or metalloid to those atoms.", "Electrons between the atoms, as in an electride, count as an atom's unless the density has a maximum there.", "The values leave out spin–orbit coupling."], "values": {"mean_charges_e": {"Ca": 1.36, "Pd": -1.11, "Pt": -1.57, "Zn": -0.04}, "mean_basin_volumes_Å3": {"Ca": 14.2, "Pd": 26.8, "Pt": 30.5, "Zn": 19.4}}, "structure": {"cell": {"a": 4.23, "b": 8.703, "c": 5.708}, "sites": [["Ca", "4d", 0, 0.3021, 0], ["Pd", "2a", 0, 0, 0.2549], ["Pt", "2a", 0, 0, 0.7405], ["Zn", "2b", 0, 0.5, 0.4944]], "relaxed_in": "r²SCAN", "starting_structure": "a calculated one from the Open Quantum Materials Database"}, "ground_state": {"method": "r²SCAN", "program": "our DFT code", "energy_above_hull_meV_per_atom": 0, "magnetic_order": "none"}, "run_times": {"this_property": ["Our DFT code, r²SCAN single point with Bader charges (5 atoms, 864 k-points): 30 s on 4 vCPUs (AMD EPYC)."]}}